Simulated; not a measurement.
{"formula": "RbAg5Cl8", "space_group": "P-1", "property": "orbital make-up of the electronic states", "method": {"name": "r²SCAN+rVV10, with Löwdin's projections of the states", "program": "our DFT code", "known_error": "In our tests on 61 crystals, our DFT code and VASP agreed within 0.05 eV on a centre and 1 point on a share nine times in ten, but another choice of orbitals often changes a share by 10 to 60% of itself, and typically moves a centre by 0.1 eV, or by 0.3 for an early metal's d and 0.7 for a metal's p."}, "notes": ["Our DFT code projects the states on free atoms' orbitals, made orthogonal by Löwdin's method, and our own script averages over energy, so counts and shares are approximate.", "A shell's centre is the mean energy of the middle 80% of its filled states, over all its element's atoms, and its marks are the means around their 10% and 90% points. Its count includes its share of the bonds, so a formally empty shell has one too.", "Energies are from the valence-band top, and states are counted down to −12 eV, or −17 for Rb 4p and Cl 3p. A shell may have gaps between its marks, so its centre is a mean and needn't be a level. Weight in a distant band can pull a mark far out, and the centre too.", "The shares of the highest filled and the lowest empty state are means over any states that are degenerate with them. Those within 0.3 eV can differ, since a flatter band nearby can outweigh that state.", "The rest of the states lies in shells that aren't named, such as most elements' outer s, or in no orbital, as between the atoms. Most metals' empty p shells aren't projected on, so their neighbours' counts and shares take in part of that weight.", "These states are calculated without spin–orbit coupling, which would split Rb 4p.", "The remaining notes are on the crystal's structure and ground state.", "r²SCAN+rVV10 can choose the wrong magnetic order, or give one to a crystal that really has none."], "caution": "The crystal's structure or ground state is in some doubt; see the notes after the results.", "values": {"filled_shells": {"Rb 4p": {"electrons_per_atom": 6.0, "centre_eV": -10.14, "lower_mark_eV": -10.3, "upper_mark_eV": -10.1}, "Ag 4d": {"electrons_per_atom": 9.7, "centre_eV": -2.65, "lower_mark_eV": -4.4, "upper_mark_eV": -0.9}, "Cl 3p": {"electrons_per_atom": 5.5, "centre_eV": -2.87, "lower_mark_eV": -4.7, "upper_mark_eV": -0.7}}, "shares_within_0.3_eV_of_the_valence_band_top_percent": {"Cl 3p": 56, "Ag 4d": 41, "the rest": 2}, "shares_within_0.3_eV_of_the_conduction_band_bottom_percent": {"Cl 3p": 58, "Ag 4d": 41, "the rest": 2}, "shares_of_the_highest_filled_state_percent": {"Cl 3p": 58, "Ag 4d": 40, "the rest": 2}, "shares_of_the_lowest_empty_state_percent": {"Cl 3p": 54, "Ag 4d": 44, "the rest": 3}}, "structure": {"cell": {"a": 4.042, "b": 8.962, "c": 9.667, "alpha": 75.17, "beta": 78.6, "gamma": 86.34}, "sites": [["Rb", "1a", 0, 0, 0], ["Ag", "1e", 0.5, 0.5, 0], ["Ag", "2i", 0.0915, 0.4614, 0.6862], ["Ag", "2i", 0.21, 0.8382, 0.5889], ["Cl", "2i", 0.1298, 0.6736, 0.8457], ["Cl", "2i", 0.2849, -0.0047, 0.3253], ["Cl", "2i", 0.2956, 0.3398, 0.4715], ["Cl", "2i", 0.4638, 0.6948, 0.1508]], "relaxed_in": "r²SCAN+rVV10", "starting_structure": "a calculated one from the Alexandria database"}, "ground_state": {"method": "r²SCAN+rVV10", "program": "our DFT code", "energy_above_hull_meV_per_atom": 40, "magnetic_order": "antiferromagnetic"}, "notes_on_the_results": {"notes": ["The highest energy at which Rb 4p holds most of the states is −10.02 eV, and the next band begins 4.50 eV above that.", "The remaining notes are on the crystal's structure and ground state.", "In r²SCAN+rVV10, a gap as narrow as this crystal's is often half the real one, or less."]}, "run_times": {"this_property": ["Our DFT code, r²SCAN+rVV10 single point with density of states (14 atoms, 128 k-points, 588-point k-mesh for the density of states, spin-polarised): 10 min on 16 vCPUs (Intel Xeon)."]}}